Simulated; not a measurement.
{"formula": "Sc3CrMn8", "space_group": "P1", "property": "altermagnetism and spin splitting", "method": {"name": "r²SCAN", "program": "dft", "known_error": "Its classing of a given order agreed with a second analysis for all 137 antiferromagnets in our tests, so it is as sure as the calculated order and structure."}, "notes": ["The remaining notes are on the crystal's structure and ground state.", "r²SCAN puts the magnetic metals Cr, Fe and Co too low in energy beside many of their compounds, so one that has been made can seem unstable, most of all where that element is among its competing phases.", "A non-collinear magnetic order, of which none was calculated, may be lower.", "r²SCAN can give a metal moments that are too large, or that the real one lacks, and can choose the wrong order.", "r²SCAN's large moments on Mn made several metals' volumes over 5% too large in our tests."], "values": {"is_altermagnet": false, "largest_spin_moment_within_a_sphere_μB": 3.62}, "structure": {"cell": {"a": 5.2, "b": 5.221, "c": 9.002, "alpha": 89.89, "beta": 73.26, "gamma": 60.46}, "sites": [["Sc", "1a", 0, 0, 0], ["Sc", "1a", 0.0102, 0.4885, 0.4849], ["Sc", "1a", 0.252, 0.868, 0.6202], ["Cr", "1a", 0.2743, 0.3792, 0.1075], ["Mn", "1a", 0.1213, 0.9122, 0.3088], ["Mn", "1a", 0.1285, 0.4257, 0.8103], ["Mn", "1a", 0.6056, 0.9566, 0.296], ["Mn", "1a", 0.6091, 0.9313, 0.812], ["Mn", "1a", 0.6199, 0.4374, 0.3088], ["Mn", "1a", 0.6243, 0.4386, 0.802], ["Mn", "1a", 0.6456, 0.1754, 0.5564], ["Mn", "1a", 0.6549, 0.6747, 0.0581]], "relaxed_in": "r²SCAN", "starting_structure": "a calculated one from the Alexandria database"}, "ground_state": {"method": "r²SCAN", "program": "dft", "energy_above_hull_meV_per_atom": 58, "magnetic_order": "antiferromagnetic"}, "notes_on_the_results": {"notes": ["In the calculated order, spins are opposed in all of the Mn3–Mn8 pairs at 2.48 Å and in all of the Mn2–Mn8 pairs at 2.53 Å. An element's sites are numbered as they come in the structure. The real crystal's pattern can be another.", "It isn't an altermagnet, since a translation takes one spin's atoms to the other's, which makes the two spins' bands the same at every k-point. None of the orders that were searched is one.", "The remaining notes are on the crystal's structure and ground state.", "The crystal's relaxation began in space group R3m with 12 atoms in the primitive cell, and didn't keep that symmetry."]}}